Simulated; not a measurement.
{"formula": "Ba2SnO4", "space_group": "I4/mmm", "property": "doping limits", "method": {"name": "r²SCAN supercells of the charged native defects, at one k-point, corrected for their size, and set against HSE06's band edges", "program": "VASP 6.6.1, with our DFT code for the band edges and the permittivity, and pydefect 0.10.1 for the correction", "known_error": "Where two crystals' limits differed by 0.75 eV or more, the one with the lower value had reached the higher measured carrier density in 26 of 26 p-type pairs, mostly against three oxides, and 36 of 47 n-type ones, and in wide gaps the limits can be too hopeful by 0.7 eV or more."}, "notes": ["A limit is the Fermi level at which the first of these native defects costs nothing, and says nothing of whether a dopant dissolves or is shallow.", "The remaining notes are on the crystal's structure and ground state.", "The gap in r²SCAN is typically 20 to 30% too narrow, by our tests."], "caution": "Some of these results are doubtful; see the notes after them.", "structure": {"cell": {"a": 4.159, "c": 13.311}, "sites": [["Ba", "4e", 0, 0, 0.3538], ["Sn", "2a", 0, 0, 0], ["O", "4c", 0, 0.5, 0], ["O", "4e", 0, 0, 0.1552]], "relaxed_in": "r²SCAN", "starting_structure": "a measured one from the Crystallography Open Database"}, "values": {"host_band_gap_eV": 4.37, "p_type_limit_above_valence_band_eV": 0.77, "n_type_limit_below_conduction_band_eV": -0.02, "growth_for_these_limits": "the best for each doping"}, "ground_state": {"method": "r²SCAN", "program": "our DFT code", "energy_above_hull_meV_per_atom": 0, "magnetic_order": "none"}, "notes_on_the_results": {"notes": ["The limits are from vacancies of Ba, Sn and O; interstitial Ba, Sn and O; the antisites O on Ba, O on Sn, Ba on O, Sn on O, Sn on Ba and Ba on Sn. Net charges are in brackets, with any spin. With its electrons paired, each is taken at its usual charges, or, if it has none, at growing charges of both signs, up to one that is too great for it, and beyond 4 only as far as its ions' full charges lead. Unpaired electrons are tried where one of those states has a level for them. A listed state needn't be the defect's stable one anywhere in the gap, and at a high charge may include carriers that the host traps beside it. The supercell has 63 atoms, and its images lie 11.1 Å apart. There, at one k-point, VASP relaxed 84 defect structures with PBEsol, and then, with r²SCAN, each defect's best at each charge that it held. A relaxation stops, often at its first step in the second functional, once it is predicted to gain under 4 meV more in the first or 8 meV in the second, and that gain is counted. One that runs out of steps may have up to 50 meV left. The size correction (after Kumagai and Oba) uses a static permittivity of 12.9 to 19.6 by axis.", "Aligned by the mean electrostatic potential, HSE06's valence-band top lies 0.77 eV below r²SCAN's, and its conduction-band bottom 0.16 eV above r²SCAN's, whose gap is 3.44 eV with the supercell's settings. These values leave out spin–orbit coupling, which hardly changes the ground state's gap. The chemical potentials are bounded by the crystal's competing phases, calculated in our DFT code with r²SCAN at 0 K, and by O₂ at 1000 K and 1 bar, with free energies from CODATA and the NIST-JANAF tables. Any lower form of its own formula is ignored.", "p-type limit: 0.77 eV, counted from the valence-band top into the gap. With the Fermi level there, the O vacancy (2+) costs nothing. This is in the growth that favours p-type doping most, with chemical potentials, counted from the elements at 0 K, of −4.42 eV for Ba, −5.04 eV for Sn and −1.10 eV for O, in equilibrium with O₂ gas at 1000 K and 1 bar and solid BaO from the Materials Project.", "In that growth, with the Fermi level at the valence-band top, the formation energies, in the order in which the donors would pin it, are −1.55 eV for the O vacancy (2+), 1.65 eV for interstitial Sn (4+), 1.69 eV for Ba on O (4+), 0.88 eV for Sn on Ba (2+), 3.41 eV for Sn on O (5+, spin 1/2), 3.74 eV for Sn on O (4+), 1.02 eV for the O vacancy (+, spin 1/2), 2.21 eV for interstitial Ba (2+), 3.76 eV for Ba on O (3+, spin 1/2), 4.04 eV for interstitial Sn (3+, spin 1/2), 6.41 eV for Sn on O (3+, spin 1/2), 4.34 eV for O on Sn (2+, spin 1), 5.63 eV for interstitial Sn (2+), 6.13 eV for Ba on O (2+), 4.01 eV for Sn on Ba (+, spin 1/2), 8.79 eV for Sn on O (2+), 5.12 eV for O on Sn (+, spin 1/2), 8.65 eV for interstitial Sn (+, spin 1/2) and 12.09 eV for Sn on O (+, spin 1/2). For Sn on O (6+) there is only a rough estimate from PBEsol, by which it would pin the Fermi level later. Around the O vacancy (2+), its nearest Sn (at first 2.07 Å away) moves about 0.2 Å outwards.", "n-type limit: −0.02 eV, counted from the conduction-band bottom into the gap, and so inside the band. Only with the Fermi level there would the Sn vacancy (4−) cost nothing. In a gap this wide, the error in that edge leaves it open whether n-type doping is hindered. This is in the growth that favours n-type doping most, with chemical potentials, counted from the elements at 0 K, of −2.09 eV for Ba, 0.00 eV for Sn and −3.53 eV for O, in equilibrium with elemental Sn and solid BaSn₂ from the Materials Project.", "In that growth, with the Fermi level at the conduction-band bottom, the formation energies, in the order in which the acceptors would pin it, are 0.08 eV for the Sn vacancy (4−), 0.18 eV for the Ba vacancy (2−), 2.40 eV for O on Sn (6−), 1.14 eV for interstitial O (2−), 3.28 eV for O on Sn (5−, spin 1/2), 3.09 eV for O on Ba (4−), 3.90 eV for O on Sn (4−), 2.35 eV for Ba on Sn (2−), 3.92 eV for O on Ba (3−, spin 1/2), 5.65 eV for O on Sn (3−, spin 1/2), 4.40 eV for O on Ba (2−), 5.32 eV for Sn on O (2−), 2.84 eV for interstitial O (−, spin 1/2), 8.45 eV for O on Sn (2−), 4.42 eV for Ba on Sn (−, spin 1/2), 5.56 eV for Sn on O (−, spin 1/2), 6.64 eV for O on Ba (−, spin 1/2) and 10.84 eV for O on Sn (−, spin 1/2). For the Sn vacancy (3−) there is only a rough estimate from PBEsol, by which it would pin the Fermi level later. Around the Sn vacancy (4−), its 6 nearest O (at first 2.08 Å away) move by 0.1 to 0.4 Å outwards.", "HSE06 often falls short in a gap this wide. DD-RSH-CAM, a hybrid whose exact exchange follows the crystal's screening in r²SCAN, puts the band edges 5.7 eV apart, by our DFT code and without spin–orbit coupling. In oxides that is often 0.5 eV or more too wide. With its edges in place of HSE06's, the same defects would give a p-type limit of 1.69 eV and an n-type limit of 0.42 eV. In our tests on four oxides and nitrides, published n-type limits lay within about 0.2 eV of DD-RSH-CAM's, and three p-type ones between the two hybrids'.", "O on Ba (2+), O on Ba (+), O on Sn (4+) and O on Sn (3+) are left out, since each doesn't hold that charge here, and takes electrons from the valence band or from distant atoms. Ba on O (2−), Ba on O (−), Sn on O (4−) and Sn on O (3−) are left out, since each doesn't hold that charge here, and gives electrons to the conduction band or to distant atoms."]}, "run_times": {"this_property": ["Our DFT code, r²SCAN single point (7 atoms, 72 k-points): 4 s on 4 vCPUs (Intel Xeon).", "Our DFT code, HSE06 single point with band energies (7 atoms, 75 k-points, bands at 4 k-points): 42 s on 16 vCPUs (Intel Xeon).", "Our DFT code, r²SCAN single point with band energies (7 atoms, 147 k-points, bands at 4 k-points): 4 s on 4 vCPUs (Intel Xeon).", "Our DFT code, r²SCAN DFPT Γ-point phonons, permittivity and Born charges with their ground state (7 atoms, 72 k-points, 72-point k-mesh for the field's response in a reduced basis): 4.4 min on 4 vCPUs (Intel Xeon).", "pydefect, finite-size charge corrections, 122 runs: 2 to 3 s each on 4 vCPUs, summing to 4.8 min.", "Our DFT code, r²SCAN DFPT permittivity and Born charges with their ground state (7 atoms, 72 k-points, 72-point k-mesh for the field's response in a reduced basis): 2.1 min on 4 vCPUs (AMD EPYC).", "Our DFT code, RPA@r²SCAN dielectric matrix at one q-point with its ground state (7 atoms, 9 k-points, 1,033 empty bands, 150 eV screening cutoff): 13 s on 16 vCPUs (AMD EPYC).", "Our DFT code, DD-RSH-CAM single point (7 atoms, 75 k-points): 18 s on 16 vCPUs (AMD EPYC).", "Our DFT code, DD-RSH-CAM's screened stand-in single point with band energies (7 atoms, 75 k-points, bands at 4 k-points): 46 s on 16 vCPUs (AMD EPYC).", "Its runs, timed or not, include those on the perfect crystal, and any on an element, but not those behind its hull of competing phases."]}}